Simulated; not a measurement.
{"formula": "Rb2MgCl4", "space_group": "I4/mmm", "property": "band gap", "method": {"name": "HSE06, without phonons or spin–orbit coupling, but for the values that name the coupling", "program": "dft"}, "notes": ["Coordinates of k are in the reciprocal axes of the conventional cell."], "caution": "The crystal's structure or ground state is in some doubt; see the notes after the results.", "structure": {"cell": {"a": 4.949, "c": 16.098}, "sites": [["Rb", "4e", 0, 0, 0.3569], ["Mg", "2a", 0, 0, 0], ["Cl", "4c", 0, 0.5, 0], ["Cl", "4e", 0, 0, 0.1558]], "relaxed_in": "r²SCAN+rVV10", "starting_structure": "a calculated one from the Materials Project"}, "values": {"band_gap_eV": 6.36, "gap_type": "indirect", "valence_top_at": "zone-boundary point k = (0.5, 0.5, 0)", "conduction_bottom_at": "Γ", "least_direct_gap_eV": 6.58, "least_direct_gap_at": "Γ", "band_gap_with_spin_orbit_eV": 6.36}, "ground_state": {"method": "r²SCAN+rVV10", "program": "dft", "energy_above_hull_meV_per_atom": 0, "band_gap_eV": 5.66, "magnetic_order": "none"}, "notes_on_the_results": {"notes": ["Spin–orbit coupling doesn't change the gap in r²SCAN on this structure, and so is taken not to change HSE06's.", "The remaining notes are on the crystal's structure and ground state.", "Learned potentials relaxed some other structures of this formula and put them higher, and DFT didn't calculate them, so one may still be lower."], "on_the_method": {"known_error": "In our tests on 19 halides to which it gave over 6 eV, HSE06 was 2 eV narrower than the measured gap on average."}}, "run_times": {"this_property": ["HSE06 single point with band energies (7 atoms, 32 k-points, bands at 3 k-points): 7 s on 16 vCPUs (Intel Xeon 6975P-C).", "r²SCAN single point, 2 runs (7 atoms): 4 s (75 k-points) and 5 s (243 k-points) on 4 vCPUs (AMD EPYC).", "r²SCAN single point with band energies, 2 runs (7 atoms, 75 k-points): 3 s (bands at 7 k-points) and 6 s (bands at 39 k-points) on 4 vCPUs (AMD EPYC).", "r²SCAN+SOC single point with band energies (7 atoms, 75 k-points, with a search for the band edges over many further k-points): 11 s on 16 vCPUs (AMD EPYC).", "Together these used 6.0 vCPU-minutes.", "Of these, the runs added for a study of the band edges with spin–orbit coupling (methods run: r²SCAN, r²SCAN+SOC) used 4.1 vCPU-minutes.", "A calculation may also rest on runs that weren't added for it."]}}